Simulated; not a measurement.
{"formula": "Cu3SbSe3", "space_group": "Pnma", "property": "orbital make-up of the electronic states", "method": {"name": "r²SCAN, with Löwdin's projections of the states", "program": "our DFT code", "known_error": "In our tests on 61 crystals, our DFT code and VASP agreed within 0.05 eV on a centre and 1 point on a share nine times in ten, but another choice of orbitals often changes a share by 10 to 60% of itself, and typically moves a centre by 0.1 eV, or by 0.3 for an early metal's d and 0.7 for a metal's p."}, "notes": ["Our DFT code projects the states on free atoms' orbitals, made orthogonal by Löwdin's method, and our own script averages over energy, so counts and shares are approximate.", "A shell's centre is the mean energy of the middle 80% of its filled states, over all its element's atoms, and its marks are the means around their 10% and 90% points. Its count includes its share of the bonds, so a formally empty shell has one too.", "Energies are from the valence-band top, and states are counted down to −12 eV, or −17 for Sb 5s, Sb 5p and Se 4p. A shell may have gaps between its marks, so its centre is a mean and needn't be a level. Weight in a distant band can pull a mark far out, and the centre too.", "The shares of the highest filled and the lowest empty state are means over any states that are degenerate with them. Those within 0.3 eV can differ, since a flatter band nearby can outweigh that state.", "The rest of the states lies in shells that aren't named, such as most elements' outer s, or in no orbital, as between the atoms. Most metals' empty p shells aren't projected on, so their neighbours' counts and shares take in part of that weight.", "These states are calculated without spin–orbit coupling, which would split Sb 5p and Se 4p.", "The remaining notes are on the crystal's structure and ground state.", "r²SCAN puts Cu's and Ag's filled d levels too high, so such a compound's gap is typically 0.6 to 1.1 eV too narrow, and can close."], "values": {"filled_shells": {"Cu 3d": {"electrons_per_atom": 9.8, "centre_eV": -2.26, "lower_mark_eV": -3.9, "upper_mark_eV": -1.2}, "Sb 5s": {"electrons_per_atom": 1.8, "centre_eV": -9.19, "lower_mark_eV": -13.7, "upper_mark_eV": -3.1}, "Sb 5p": {"electrons_per_atom": 2.7, "centre_eV": null, "lower_mark_eV": null, "upper_mark_eV": -1.4}, "Se 4p": {"electrons_per_atom": 4.7, "centre_eV": -3.96, "lower_mark_eV": -6.3, "upper_mark_eV": -0.9}}, "shares_within_0.3_eV_of_the_valence_band_top_percent": {"Cu 3d": 47, "Se 4p": 47, "Sb 5p": 3, "the rest": 4}, "shares_within_0.3_eV_of_the_conduction_band_bottom_percent": {"Sb 5p": 49, "Se 4p": 24, "Cu 3d": 8, "Sb 5s": 2, "the rest": 17}, "shares_of_the_highest_filled_state_percent": {"Se 4p": 49, "Cu 3d": 47, "Sb 5p": 2, "the rest": 2}, "shares_of_the_lowest_empty_state_percent": {"Sb 5p": 58, "Se 4p": 18, "Cu 3d": 6, "Sb 5s": 1, "the rest": 17}}, "structure": {"cell": {"a": 8.017, "b": 10.604, "c": 6.829}, "sites": [["Cu", "4c", 0.209, 0.25, 0.0532], ["Cu", "8d", 0.1034, 0.0508, 0.2269], ["Sb", "4c", 0.2472, 0.25, 0.6165], ["Se", "4c", 0.0089, 0.25, 0.3555], ["Se", "8d", 0.1576, 0.0598, 0.8449]], "relaxed_in": "r²SCAN", "starting_structure": "a measured one from the Crystallography Open Database"}, "ground_state": {"method": "r²SCAN", "program": "our DFT code", "energy_above_hull_meV_per_atom": 31, "magnetic_order": "none"}, "notes_on_the_results": {"notes": ["Part of Sb 5p lies far down, among the s bands, which pull its lower mark down to −10.6 eV, and can pull its centre too, which comes out at −4.25 eV, so neither is given as a value."]}, "run_times": {"this_property": ["Our DFT code, r²SCAN single point with density of states (28 atoms, 60 k-points, 336-point k-mesh for the density of states): 2.0 min on 16 vCPUs (AMD EPYC)."]}}